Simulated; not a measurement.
{"formula": "Fe6Ge2Si", "space_group": "P-62m", "property": "plasma frequency and Fermi velocity", "method": {"name": "r²SCAN", "program": "The DFT code and BoltzTraP2 26.3.1", "known_error": "In our tests on 28 metals, its plasma frequencies missed the measured ones by 13% in the median and were mostly too high, most of all in the magnets Fe and FeSn, at 1.7 and 2.6 times the measured."}, "notes": ["BoltzTraP2 interpolated the bands from 384 irreducible k-points. The sums over the Fermi surface are at 300 K, without spin–orbit coupling. The plasma frequency is Drude's, unscreened. All electrons are taken to have one mean free path λ, which isn't calculated. Correlations that make electrons heavier are left out.", "These are the figures of the magnetic order that is given, and can change much with that order.", "The remaining notes are on the crystal's structure and ground state.", "r²SCAN puts the magnetic metals Cr, Fe and Co too low in energy beside many of their compounds, so one that has been made can seem unstable, most of all where that element is among its competing phases.", "r²SCAN can give a metal moments that are too large, or that the real one lacks, and can choose the wrong order."], "structure": {"cell": {"a": 6.446, "c": 3.04}, "sites": [["Fe", "3f", 0.262, 0, 0], ["Fe", "3g", 0.6151, 0, 0.5], ["Ge", "2c", "1/3", "2/3", 0], ["Si", "1b", 0, 0, 0.5]], "relaxed_in": "r²SCAN", "starting_structure": "a calculated one from the Open Quantum Materials Database"}, "values": {"plasma_frequency_eV": 3.32, "rms_fermi_velocity_1e5_m_per_s": 3.92, "resistivity_times_mean_free_path_1e-16_ohm_m2": 23.7, "lowest_plasma_frequency_eV": 3.16, "highest_plasma_frequency_eV": 3.62, "resistivity_times_mean_free_path_along_best_axis_1e-16_ohm_m2": 18.0, "resistivity_times_mean_free_path_along_worst_axis_1e-16_ohm_m2": 28.3, "spin_polarisation_of_current_percent": 69}, "ground_state": {"method": "r²SCAN", "program": "dft", "energy_above_hull_meV_per_atom": 53, "magnetic_order": "ferromagnetic"}, "notes_on_the_results": {"notes": ["The plasma frequency is 3.16 eV in the ab plane and 3.62 along c, with a root mean square of 3.32.", "The resistivity times λ is 28.3 × 10⁻¹⁶ Ω m² in the ab plane and 18.0 along c, with a harmonic mean of 23.7.", "The mean plasma frequency is 3.05 eV for the majority spin and 1.31 eV for the minority spin, which add in squares. In these sums the two spins have 0.08 and 0.25 states per eV and atom, with root-mean-square velocities of 7.42 and 1.77 × 10⁵ m/s. With one relaxation time, the current's spin polarisation is 69%, in favour of the majority spin."]}, "run_times": {"this_property": ["r²SCAN single point with band energies, 5 runs (9 atoms, 1,024 k-points, spin-polarised): from 22 s (bands at 64 k-points) to 42 s (bands at 320 k-points) on 16 vCPUs (AMD EPYC), summing to 2.8 min.", "BoltzTraP2, band interpolation and Boltzmann transport, 3 runs (9 atoms): from 24 s (12 bands, 64 irreducible k-points) to 26 s (13 bands, 384 irreducible k-points) on 4 vCPUs (Intel Xeon), summing to 74 s.", "Together these used 50 vCPU-minutes."]}}